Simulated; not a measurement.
{"formula": "Ca2GeBr6", "space_group": "P-31m", "property": "phonon spectrum", "method": {"name": "harmonic phonons by finite displacements in r²SCAN+rVV10", "program": "The DFT code for the forces and phonopy 4.13 for the interpolation, with our own scripts for the force constants and sums", "known_error": "In our tests of r²SCAN on insulators without moments, the highest optical frequency at Γ, without any longitudinal shift, was typically 1.3% from the measured one (91 crystals) and the entropy at 298 K 1.2% (62), with nine in ten within about 6 and 4%, but one soft polar mode was 30% too low."}, "notes": ["The force constants are from frozen waves at 8 distinct wavevectors, on a superlattice that is at least 19 Å across.", "The LO–TO splitting is from Born charges and ε∞ found by perturbation theory with r²SCAN.", "The optical frequencies at Γ are without the shift of the longitudinal modes.", "The sums over the modes are given whether or not the crystal survives to each temperature, and leave out anharmonicity and thermal expansion.", "An instability between the calculated wavevectors could be missed, as could a weak one to a uniform strain.", "The Debye temperature is that of a Debye spectrum with the same mean frequency, and can lie far from the usual one, which rests on the sound waves.", "The dispersion's lines are in the reciprocal axes of the conventional cell, and run from Γ up to the wave that doubles the primitive cell. A point with * is interpolated, which is least sure for the lowest branches, and can make a real mode imaginary. At ζ = 0 the longitudinal modes have their shift for that direction.", "The remaining notes are on the crystal's structure and ground state.", "The gap of a halide in r²SCAN+rVV10 is typically 25 to 35% too narrow, by our tests."], "structure": {"cell": {"a": 7.189, "c": 6.266}, "sites": [["Ca", "2c", "1/3", "2/3", 0], ["Ge", "1a", 0, 0, 0], ["Br", "6k", 0.3263, 0, 0.2505]], "relaxed_in": "r²SCAN+rVV10", "starting_structure": "a calculated one from the Alexandria database"}, "values": {"has_imaginary_modes": false, "highest_frequency_cm-1": 253, "optical_frequencies_at_gamma_cm-1": [39, 43, 69, 69, 91, 91, 95, 95, 96, 103, 103, 108, 108, 122, 124, 125, 125, 131, 175, 200, 200, 218, 218, 220], "highest_longitudinal_frequency_at_gamma_cm-1": 245, "frequencies_at_zone_boundary_cm-1": {"A": [22, 22, 41, 50, 54, 78, 78, 93, 93, 97, 97, 100, 100, 103, 103, 105, 120, 122, 123, 123, 124, 176, 200, 200, 219, 219, 242], "M": [29, 33, 50, 53, 57, 63, 73, 81, 82, 83, 93, 96, 105, 108, 108, 110, 124, 125, 126, 129, 143, 185, 189, 200, 220, 239, 248], "L": [33, 38, 45, 54, 58, 59, 66, 74, 83, 90, 90, 100, 102, 106, 109, 114, 117, 124, 129, 134, 137, 185, 195, 208, 208, 231, 235]}, "dispersion_cm-1": {"(ζ, 0, 0)": {"ζ = 0": [0, 0, 0, 39, 43, 69, 84, 91, 91, 95, 96, 103, 103, 103, 108, 108, 122, 124, 125, 131, 155, 175, 200, 218, 218, 220, 245], "ζ = 1/4*": [18, 29, 40, 42, 45, 70, 75, 82, 87, 88, 98, 99, 105, 106, 108, 116, 120, 124, 125, 129, 149, 179, 195, 211, 220, 230, 246], "ζ = 1/2": [29, 33, 50, 53, 57, 63, 73, 81, 82, 83, 93, 96, 105, 108, 108, 110, 124, 125, 126, 129, 143, 185, 189, 200, 220, 239, 248]}, "(ζ, ζ, 0)": {"ζ = 0": [0, 0, 0, 39, 43, 69, 84, 91, 91, 95, 96, 103, 103, 103, 108, 108, 122, 124, 125, 131, 155, 175, 200, 218, 218, 220, 245], "ζ = 1/3*": [37, 42, 42, 54, 54, 54, 83, 83, 83, 93, 96, 96, 98, 102, 102, 120, 120, 125, 130, 130, 132, 187, 188, 188, 232, 232, 252], "ζ = 1/2": [29, 33, 50, 53, 57, 63, 73, 81, 82, 83, 93, 96, 105, 108, 108, 110, 124, 125, 126, 129, 143, 185, 189, 200, 220, 239, 248]}, "(0, 0, ζ)": {"ζ = 0": [0, 0, 0, 39, 45, 69, 69, 91, 91, 95, 95, 103, 103, 104, 108, 108, 122, 124, 125, 125, 131, 175, 200, 200, 218, 218, 242], "ζ = 1/4*": [16, 16, 27, 45, 49, 73, 73, 92, 92, 96, 96, 102, 102, 105, 106, 106, 121, 124, 124, 124, 128, 175, 200, 200, 218, 218, 242], "ζ = 1/2": [22, 22, 41, 50, 54, 78, 78, 93, 93, 97, 97, 100, 100, 103, 103, 105, 120, 122, 123, 123, 124, 176, 200, 200, 219, 219, 242]}}, "density_of_states": {"bin_width_cm-1": 20, "percent_of_modes": [1, 7, 11, 9, 17, 16, 16, 1, 1, 7, 4, 8, 2]}, "mean_frequency_cm-1": 116, "mean_frequency_by_element_cm-1": {"Ca": 179, "Ge": 110, "Br": 96}, "debye_temperature_of_the_mean_frequency_K": 222, "widest_gap_cm-1": 20, "branch_groups": [{"branches": 21, "range_cm-1": [0, 155], "kinetic_energy_percent": {"Br": 80, "Ge": 13}}, {"branches": 6, "range_cm-1": [175, 253], "kinetic_energy_percent": {"Ca": 77, "Br": 18}}], "zero_point_energy_meV_per_atom": 21.6, "vibrational_free_energy_meV_per_atom": {"50 K": 20, "100 K": 13, "200 K": -15, "298 K": -55, "600 K": -221, "1000 K": -501}, "vibrational_entropy_J_per_K_mol_atoms": {"50 K": 7.9, "100 K": 19.0, "200 K": 34.0, "298 K": 43.5, "600 K": 60.6, "1000 K": 73.3}, "isochoric_heat_capacity_J_per_K_mol_atoms": {"50 K": 12.1, "100 K": 19.5, "200 K": 23.3, "298 K": 24.2, "600 K": 24.7, "1000 K": 24.9}, "isochoric_specific_heat_at_298_K_J_per_g_K": 0.344, "mean_on_site_force_constant_N_per_m": {"Ca": 85, "Ge": 62, "Br": 52}, "rms_displacement_along_one_axis_at_298_K_Å": {"Ca": 0.15, "Ge": 0.146, "Br": 0.152}, "rms_displacement_along_one_axis_at_0_K_Å": {"Ca": 0.058, "Ge": 0.052, "Br": 0.053}, "rms_displacement_by_axis_at_298_K_Å": {"Ca": {"c": 0.19, "perpendicular to c": 0.125}, "Ge": {"c": 0.173, "perpendicular to c": 0.129}, "Br": {"c": 0.154, "perpendicular to c": 0.151}}}, "ground_state": {"method": "r²SCAN+rVV10", "program": "dft", "energy_above_hull_meV_per_atom": 6, "magnetic_order": "none"}, "notes_on_the_results": {"notes": ["The zone's boundary is listed only where a wave doubles the cell. The softest mode there has 74% of its kinetic energy on Br, 13% on Ge and 13% on Ca, and moves the atoms mostly perpendicular to c."]}, "run_times": {"this_property": ["r²SCAN+rVV10 single point, 9 runs (9 atoms, 48 k-points): 15 to 30 s each on 4 vCPUs (Intel Xeon), summing to 3.9 min.", "r²SCAN+rVV10 single point, 47 runs: from 5 s (18 atoms, 24 k-points) to 58 s (54 atoms, 8 k-points) on 16 vCPUs, summing to 17 min.", "r²SCAN DFPT permittivity and Born charges with their ground state (9 atoms, 4×4×4 k-mesh, further k-points of its own for the field's response): 11 s on 16 vCPUs (Intel Xeon).", "phonopy, phonon spectrum and thermal properties from given force constants (9 atoms): 3 s on 4 vCPUs (Intel Xeon).", "phonopy, phonon density of states from given force constants (9 atoms): 3 s on 4 vCPUs (Intel Xeon).", "phonopy, phonon dispersion from given force constants (9 atoms): 2 s on 4 vCPUs (Intel Xeon).", "Together these used 4.9 vCPU-hours."]}}